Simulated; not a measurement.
{"formula": "Mg(OH)2", "space_group": "P-3m1", "property": "vacancy", "of": {"defect": "Mg vacancy", "charge": 0}, "method": {"name": "r²SCAN+rVV10 supercell, relaxed in a fixed cell", "program": "dft", "known_error": "In 25 pure metals the vacancy's energy was 0.3 eV from the measured one on average and up to 1.1 eV off, and five vacancies other than O's in compounds with a gap were 0.2 to 1.1 eV too low; no alloy or metallic compound was checked, and of magnetic compounds only two oxides, whose O vacancies were 0.3 and 0.9 eV too high."}, "notes": ["It is in a supercell of 120 atoms that repeats every 10.9 Å.", "In the compound the chemical potential of Mg is at most its element's, and wherever it is lower, the vacancy costs less by as much.", "Only the neutral defect was calculated, though in a crystal with a gap a charged one may cost less.", "The remaining notes are on the crystal's structure and ground state.", "The gap in r²SCAN+rVV10 is typically 20 to 30% too narrow, by our tests."], "caution": "Some of these results are doubtful; see the notes after them.", "values": {"formation_energy_with_its_atom_put_in_its_element_eV": 9.44, "element_as": "hcp Mg (space group P6_3/mmc)", "change_of_net_moment_muB": 0.0}, "structure": {"cell": {"a": 3.134, "c": 4.612}, "sites": [["Mg", "1a", 0, 0, 0], ["O", "2d", "1/3", "2/3", 0.2249], ["H", "2d", "1/3", "2/3", 0.4333]], "relaxed_in": "r²SCAN+rVV10", "starting_structure": "a measured one from the Crystallography Open Database"}, "ground_state": {"method": "r²SCAN+rVV10", "program": "dft", "energy_above_hull_meV_per_atom": 0, "magnetic_order": "none"}, "notes_on_the_results": {"notes": ["With no atom moved, it would take 11.92 eV in a run without spin, and perhaps far less with spin.", "Relaxing moves the nearest atoms: 6 O by between 0.51 Å inwards and 0.36 Å outwards. That counts only the distance from the site, and the whole move is up to 1.91 Å. The distances that shorten by 0.4 Å or more, to under 3.6 Å, are 1 O–O from 3.13 to 1.45 Å, 1 Mg–O from 3.76 to 2.96 Å, 1 H–Mg from 3.18 to 2.59 Å, 1 H–O from 2.40 to 1.51 Å, 1 Mg–O from 4.90 to 3.33 Å, 1 Mg–O from 4.01 to 3.34 Å and 78 more, which may include new bonds. Further out, 5 H move by 0.8 to 1.6 Å.", "The crystal's gap in r²SCAN+rVV10 is 5.25 eV, and the vacancy leaves 2.0 empty states in it, about 4.8 eV above the valence band.", "A learned potential (PET-OMat) gave DFT its first guess. It also pushed the atoms around this vacancy to look for other minima, and the lowest that it reached in that way led DFT to a higher form. Two further starting structures for DFT had a new bond between two of the vacancy's anions. One of those gave the lowest form. Also relaxed: the same site from a pushed guess, 0.35 eV higher (its largest move is H's 1.46 Å); the same site from a starting structure with bonded anions, 0.39 eV higher (its largest move is H's 1.60 Å); the same site from its first guess, 0.88 eV higher (its largest move is H's 0.49 Å).", "The remaining notes are on the crystal's structure and ground state.", "Learned potentials relaxed some other structures of this formula and put them higher, and DFT didn't calculate them, so one may still be lower."]}, "run_times": {"this_property": ["The learned potential PET-OMat, relaxations of a supercell with a vacancy (119 atoms, 1 defect position): 7.0 min on 16 vCPUs (AMD EPYC).", "r²SCAN+rVV10 relaxation in a fixed cell, 10 runs (9 k-points): from 17 s (119 atoms, 5 steps) to 1.8 min (119 atoms, spin-polarised, 12 steps) on 16 vCPUs (AMD EPYC), summing to 9.1 min.", "r²SCAN+rVV10 single point, 22 runs: from 10 s (119 atoms, 9 k-points) to 59 s (119 atoms, 9 k-points, spin-polarised) on 16 vCPUs (AMD EPYC), summing to 13 min.", "r²SCAN+rVV10 single point, 2 runs (5 atoms): 4 s (6×6×6 k-mesh) and 4 s (384 k-points) on 4 vCPUs (AMD EPYC).", "Together these used 7.7 vCPU-hours.", "Its runs, timed or not, include those on the perfect crystal, but not any shared ones behind its element's energy."]}}